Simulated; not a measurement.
{"formula": "Y8AuAs3Te4", "space_group": "R-3m", "property": "Bader charges", "method": {"name": "r²SCAN+rVV10, with Bader's analysis of the density", "program": "our DFT code", "known_error": "In our tests on over 100 crystals, our DFT code's and VASP's mean charges of an element differed by 0.01 e in the median, and by about 0.3 e at most, in perchlorates, where our DFT code's match a calculation with all the electrons."}, "notes": ["A Bader charge is not an oxidation state: in a salt it's usually smaller, and in an alloy it also counts how the atoms share the space.", "Our own script averages the atoms' charges, and gives any maximum of the density on a bond between two like atoms of a non-metal or metalloid to those atoms.", "Electrons between the atoms, as in an electride, count as an atom's unless the density has a maximum there.", "The values leave out spin–orbit coupling."], "caution": "The crystal's structure or ground state is in some doubt; see the notes after the results.", "structure": {"cell": {"a": 8.431, "c": 21.009}, "sites": [["Y", "6c", 0, 0, 0.2608], ["Y", "18h", 0.1669, 0.8331, 0.5929], ["Au", "3a", 0, 0, 0], ["As", "9e", 0.5, 0, 0], ["Te", "3b", 0, 0, 0.5], ["Te", "9d", 0.5, 0, 0.5]], "relaxed_in": "r²SCAN+rVV10", "starting_structure": "a calculated one from the Alexandria database"}, "values": {"mean_charges_e": {"Y": 1.74, "Au": -2.25, "As": -1.97, "Te": -1.44}, "mean_basin_volumes_Å3": {"Y": 16.3, "Au": 37.1, "As": 34.3, "Te": 40.2}}, "ground_state": {"method": "r²SCAN+rVV10", "program": "our DFT code", "energy_above_hull_meV_per_atom": 38, "magnetic_order": "ferromagnetic", "kind_of_order_is_decided_in_this_method": false}, "notes_on_the_results": {"notes": ["The remaining notes are on the crystal's structure and ground state.", "The magnetic order is undecided, since a rougher run with opposed spins, which are slight within the atomic spheres, ended near or below parallel spins and wasn't followed up. DFT often gives a metal weak moments that the real one lacks, so this one's may not be real."]}, "run_times": {"this_property": ["Our DFT code, r²SCAN+rVV10 single point with Bader charges (16 atoms, 8×8×8 k-mesh, spin-polarised): 96 s on 16 vCPUs (AMD EPYC)."]}}